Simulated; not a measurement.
{"formula": "MgSnO3", "space_group": "R3c", "property": "second-order optical susceptibility", "method": {"name": "r²SCAN perturbation theory to third order, for the electrons at low frequency with the ions held", "program": "The DFT code, with our own scripts for the figures over directions", "known_error": "In our tests on 17 crystals with gaps over 1.5 eV in r²SCAN, a main entry was typically 15% from the one measured with infrared light and at worst 3 times it, in NaNO₂, and small entries were far rougher."}, "notes": ["The response has local fields but no excitons, and keeps r²SCAN's own gap, which is about 3.2 eV on its k-mesh, though a mesh can miss the band edges.", "d is half of χ⁽²⁾, in Voigt's notation with x along a and z along c. Symmetry, and Kleinman's at low frequency, gives the entries that aren't listed, and all change sign in the inverted crystal.", "A powder's d is Kurtz and Perry's root mean square over orientations, which ignores phase matching. The largest d is a size, without its sign.", "Where a cation has a lone pair, as Pb, Bi and Sn can, r²SCAN can greatly overstate the polar distortion, as it did in PbTiO₃ and Sn₂P₂S₆.", "The values leave out spin–orbit coupling.", "The remaining notes are on the crystal's structure and ground state.", "The gap in r²SCAN is typically 20 to 30% too narrow, by our tests."], "structure": {"cell": {"a": 5.239, "c": 14.04}, "sites": [["Mg", "6a", 0, 0, 0], ["Sn", "6a", 0, 0, 0.209], ["O", "18b", 0.0355, 0.3634, 0.2741]], "relaxed_in": "r²SCAN", "starting_structure": "a calculated one from the Alexandria database"}, "values": {"powder_d_pm_per_V": 1.99, "largest_d_with_pump_and_harmonic_polarised_alike_pm_per_V": 3.71, "light_polarised_for_that_d": "along c", "d_pm_per_V": {"d33": -3.71, "d22": 1.57, "d31": -0.26}, "refractive_indices_for_light_polarised": {"across c": 1.937, "along c": 1.931}, "miller_ratio_pm_per_V": 0.096}, "ground_state": {"method": "r²SCAN", "program": "dft", "energy_above_hull_meV_per_atom": 6, "magnetic_order": "none"}, "notes_on_the_results": {"notes": ["Miller's ratio is the powder's d over the cube of the mean linear susceptibility. The run bounds its own numerical error at 0.04 pm/V in an entry of d."]}, "run_times": {"this_property": ["r²SCAN DFPT Raman tensors and χ⁽²⁾ with their ground state (10 atoms, 3×3×3 k-mesh, 6×6×6 k-mesh for the field's response in a reduced basis): 4.2 min on 16 vCPUs (AMD EPYC)."]}}